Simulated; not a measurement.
{"fragment": "Al(Me-amd)Cl2", "formula": "AlC4H9N2Cl2", "abbreviations": {"Me-amd": "N,N'-dimethylacetamidinate, C4H9N2"}, "face": "CoAl(110)", "about": "Part of a network of reactions for the thermal atomic layer deposition of CoAl on itself. The slab was cut from the crystal at rev-vdW-DF2's lattice (a = 2.839 Å), and is 6.2 Å thick, with its lowest 50% of atoms held and Al and Co outermost. It's the face that NiAl and RhAl have lowest in rev-vdW-DF2, and its surface energy is 5% above that of CoAl's own lowest, (210), at the middle of the film's range of chemical potentials. In rev-vdW-DF2's tests of this slab with Cl, CO and an adatom, a finer k-mesh than the energies' moved an energy of adsorption by up to 0.02 eV (0.8%), a wider cell (where the site was the same) by 0.006 eV (0.3%), and more held layers by 0.04 eV (1.9%), where the percentages are of those energies' mean size. The clean slab has no moment in rev-vdW-DF2, but r²SCAN+rVV10 has a magnetic state that is 41 meV an atom lower, which isn't used.", "method": "Plane-wave PAW DFT. rev-vdW-DF2 made the structures and vibrations, from starts that learned potentials proposed, and r²SCAN+rVV10, optB88-vdW and RPBE are single points on those structures. optB88-vdW is close kin to rev-vdW-DF2, so their agreement shows little, and RPBE has no dispersion, so it binds large fragments too weakly. A star marks what is adsorbed. Each fragment is alone in its cell on a clean face, where a film that grows is crowded and rough. Energies are electronic, with no zero-point energy unless they say so. The slab is Al32Co32, with its lowest 32 atoms held, in a cell of 0.91 nm² by 25 Å, with a dipole correction. Its k-mesh is 2×2 shifted for structures and 3×3 shifted for energies, which are extrapolated from a Gaussian smearing of 0.2 eV. Each energy had a search for lower electronic states. rev-vdW-DF2's also tested for a magnet, and the other methods have spin only where it found one. Free molecules and solids were relaxed in rev-vdW-DF2 too, in cells and meshes of their own, and each method has one cutoff for them and the slab. Atoms count as bonded within 1.22 times the sum of their covalent radii plus 0.1 Å, and hollows of different stacking aren't told apart. Wavenumbers are with the slab held still, so by the reduced mass the stretch of a bond to one of its atoms is too low, by up to about half where that atom is much the lighter.", "search": "The learned potential PET-MAD relaxed 112 starts, which were made by docking it at random sites. It then tried 96 changes to the lowest. Another learned potential relaxed 144 more starts. DFT relaxed 5 of the proposed structures.", "known_errors": ["Against 9 binding energies of H, O and small molecules on Ru, Rh and Ir, derived from measurements, the mean absolute error was 0.33 eV (29% of the mean size) in rev-vdW-DF2, 0.49 (43%) in r²SCAN+rVV10, 0.33 (29%) in optB88-vdW and 0.29 (25%) in RPBE. In rev-vdW-DF2, all of them were too strong. RPBE's error is mostly that of NH₃ and two alkanes, which it binds too weakly or not at all. In rev-vdW-DF2, 7 differences between them of over 0.2 eV (0.61 on average) were 25% off, and 100% had the right sign. So rev-vdW-DF2 missed our pass mark (0.2 eV and 25%, with differences under 50% off and 85% right in sign). Trends between faces are barely tested. No measured case had a halogen, a precursor or a large ligand, or was on Mo or a compound.", "In all 26 whole reactions that were checked against tabulated enthalpies (of metal halides, carbonyls and RuO₄), all four methods put the way from the gaseous precursor to the film too far uphill, by a mean 1.6 to 1.9 eV a molecule (47% to 57% of the mean size). Their spread doesn't show this error, and how it's shared among the steps is unknown.", "A random 75 early fragments were searched again, about three times as hard and from another seed. In rev-vdW-DF2 that found a state over 0.1 eV lower (3% of a mean formation energy) in 6 of them, by at most 0.8 eV. The larger ones among them had had about 50 to 65 starts on PET-MAD, where later ones have 112."], "first_starts_that_became_something_else_on_PET-MAD": {"Al(Me-amd)Cl* + Cl*": 47, "Al(Me-amd)* + 2 Cl*": 6, "Al(CH3NC(CH2)NCH3)Cl2* + H*": 1, "AlCl2* + Me-amd*": 1}, "adsorption_energy_eV": {"reaction": "Al(Me-amd)Cl2(g) → Al(Me-amd)Cl2*", "rev-vdW-DF2": -2.03, "r²SCAN+rVV10": -2.35, "optB88-vdW": -2.01, "RPBE": 0.03, "range": "2.38 eV, 148% of their mean size (0.34 eV without RPBE)", "signs": "too near zero to tell"}, "formation_energy_eV": {"reaction": "Al(solid) + 4 CH4(g) + 2 NH3(g) + 2 HCl(g) → Al(Me-amd)Cl2* + 7.5 H2(g)", "rev-vdW-DF2": -1.08, "r²SCAN+rVV10": -0.96, "optB88-vdW": -1.42, "RPBE": 2.03, "range": "3.45 eV, 251% of their mean size (0.46 eV without RPBE)", "signs": "differ, but only by RPBE's"}, "desorption": {"about": "Whole, by detailed balance with an ideal gas, assuming that every collision sticks with no barrier, on 15 sites a nm². It may react sooner. The adsorbate's atoms vibrate harmonically on a rigid slab, with imaginary modes and those under 50 cm⁻¹ raised to that, which understates the entropy of what is loosely bound.", "°C": [200, 300, 400], "rev-vdW-DF2_zero_point_change_on_adsorbing_eV": 0.0, "free_energy_of_adsorption_at_10_Pa_eV": {"rev-vdW-DF2": [-0.43, -0.09, 0.23], "r²SCAN+rVV10": [-0.75, -0.42, -0.09], "optB88-vdW": [-0.41, -0.08, 0.25]}, "log10_rate_constant_per_s": {"rev-vdW-DF2": [-0.8, 2.9, 5.4], "r²SCAN+rVV10": [-4.3, 0.0, 3.0], "optB88-vdW": [-0.6, 3.0, 5.6], "range": [3.7, 3.0, 2.6]}, "unbound_at_this_structure_or_too_weakly_bound_for_a_rate_in": ["RPBE"]}, "in_rev-vdW-DF2": {"bonded": "Al to 2 Al and 1 Co; N to 1 Al and 1 Co; Cl to 1 Co", "bonds_to_the_slab_Å": {"Al1–Co(s)": [2.28], "Al1–Al(s)": [2.98, 3.17], "N12–Al(s)": [2.03], "N12–Co(s)": [2.12], "Cl18–Co(s)": [2.43]}, "own_bonds_Å": {"Al1–N6": 1.98, "C2–N6": 1.47, "N6–C7": 1.32, "C7–C8": 1.5, "C7–N12": 1.4, "N12–C13": 1.48, "Al1–Cl17": 2.18, "Al1–Cl18": 2.33}, "bader_charge_e": -0.22, "bader_charges_e": {"Al1": 2.17, "C2": 0.3, "N6": -1.35, "C7": 0.94, "C8": 0.01, "N12": -1.27, "C13": 0.29, "Cl17": -0.83, "Cl18": -0.74}, "work_function_eV": {"clean": 5.0, "with_it": 4.22}, "d_band_centre_of_the_bonded_atoms_when_clean_eV": -0.72, "largest_move_of_a_slab_atom_Å": 0.16, "wavenumbers_cm-1": "40 58 75 88 106 116 122 143 157 160 173 207 219 235 268 293 310 324 358 382 392 460 538 555 632 805 943 982 1012 1055 1077 1082 1093 1135 1273 1311 1343 1386 1405 1407 1425 1436 1447 1458 1518 2592 2906 2934 2935 2982 2989 2994 3051 3054", "poses_and_their_eV_above_it_on_the_structures_mesh": [["Al to 2 Al and 1 Co; N to 1 Al and 1 Co; Cl to 1 Co", 0.0], ["Al to 2 Al and 1 Co; N to 1 Al; C to 1 Co; N to 1 Al and 1 Co; Cl to 1 Co", 0.06], ["Al to 2 Al and 2 Co; N to 1 Al; N to 1 Co; Cl to 1 Co", 0.07], ["Al to 2 Al and 1 Co; N to 1 Al and 1 Co; H to 1 Co; Cl to 1 Co", 0.08]], "structure_Å": "Al1 0.00 0.00 2.02; C2 0.03 -2.51 3.62; H3 0.06 -3.53 3.22; H4 0.37 -2.51 4.66; H5 -1.01 -2.16 3.60; N6 0.85 -1.60 2.81; C7 2.09 -1.95 2.54; C8 2.73 -3.11 3.25; H9 3.76 -3.27 2.90; H10 2.74 -2.94 4.34; H11 2.17 -4.03 3.07; N12 2.84 -1.19 1.64; C13 4.05 -0.65 2.29; H14 4.76 -1.43 2.63; H15 4.62 0.05 1.62; H16 3.77 -0.01 3.15; Cl17 -1.59 0.45 3.44; Cl18 1.44 1.81 2.36; Al(s) -1.06 2.16 -0.05; Al(s) 2.19 -0.17 0.01; Co(s) -0.22 -0.16 -0.25; Co(s) 3.15 -2.41 -0.07; Co(s) 1.42 2.16 -0.05"}, "run_times": ["a search for a fragment's poses with the learned potential PET-MAD (82 atoms): 705 s on 16 vCPUs (Intel Xeon).", "relaxations with a learned potential, and not DFT (82 atoms): 26 s on one shared H100.", "rev-vdW-DF2 relaxation of a slab, 6 runs (64 to 82 atoms): 17 to 259 s each on 16 vCPUs (AMD EPYC, Intel Xeon).", "rev-vdW-DF2 single point on a slab, with a search for lower electronic states, 4 runs (64 to 82 atoms): 11 to 1,115 s each on 16 vCPUs (AMD EPYC, Intel Xeon).", "r²SCAN+rVV10 single point on a slab, with a search for lower electronic states, 2 runs (64 to 82 atoms): 66 to 293 s each on 16 vCPUs (AMD EPYC, Intel Xeon).", "optB88-vdW single point on a slab, with a search for lower electronic states, 2 runs (64 to 82 atoms): 23 to 129 s each on 16 vCPUs (AMD EPYC, Intel Xeon).", "RPBE single point on a slab, with a search for lower electronic states, 2 runs (64 to 82 atoms): 18 to 48 s each on 16 vCPUs (AMD EPYC).", "rev-vdW-DF2 force constants of an adsorbate by finite differences in the DFT code, 3 runs (82 atoms): 345 to 2,195 s each on 16 vCPUs (AMD EPYC, Intel Xeon)."]}